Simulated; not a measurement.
{"formula": "Li2CoSiO4", "space_group": "Pna2_1", "property": "effective masses", "method": {"name": "r²SCAN+U without spin–orbit coupling or phonons, as the bare bands' conductivity masses, averaged over each edge's carriers at 300 K", "program": "The DFT code and BoltzTraP2 26.3.1"}, "notes": ["A carrier's mass is the harmonic mean over directions.", "The distance to the next band is the least at one k-point, among the states within 0.1 eV of the edge.", "The masses are averaged over magnetic domains.", "The moments are held in their order, which a real crystal may have lost at 300 K. Another order, even of nearly the same energy, can halve or double a heavy mass.", "Values are capped at 50 mₑ. A heavier mass is only rough, and the interpolation's noise can make it far too light.", "These masses can depend strongly on the U, and with the same U two codes differed by a quarter in one of our tests. Real carriers in such a crystal may hop as small polarons, which are left out.", "The remaining notes are on the crystal's structure and ground state.", "In our tests on oxides, the gap in r²SCAN with a U missed measured ones by 0.5 eV on average, and was about as often too wide as too narrow.", "r²SCAN+U can choose the wrong magnetic order, or give one to a crystal that really has none."], "caution": "Some of these results are doubtful; see the notes after them.", "values": {"electron_mass_mₑ": 42, "electron_masses_by_direction_mₑ": {"along b": 28, "along a": 46, "along c": "over 50"}, "electron_density_of_states_mass_mₑ": 17, "effective_density_of_conduction_states_at_300_K_per_cm3": 1.8e+21, "distance_to_the_next_conduction_band_of_its_spin_eV": 0.0, "hole_mass_mₑ": "over 50", "hole_masses_by_direction_mₑ": {"along a": "over 50", "along c": "over 50", "along b": "over 50"}, "hole_density_of_states_mass_mₑ": 22, "effective_density_of_valence_states_at_300_K_per_cm3": 2.6e+21, "distance_to_the_next_valence_band_of_its_spin_eV": 0.0}, "structure": {"cell": {"a": 10.677, "b": 6.233, "c": 4.934}, "sites": [["Li", "4a", 0.0784, 0.243, 0], ["Li", "4a", 0.1621, 1.0006, 0.4997], ["Co", "4a", 0.1648, 0.4937, 0.4971], ["Si", "4a", 0.0861, 0.7502, 0.9927], ["O", "4a", 0.0588, 0.2469, 0.601], ["O", "4a", 0.0889, 0.7503, 0.6612], ["O", "4a", 0.1584, 0.5318, 0.0952], ["O", "4a", 0.1576, 0.9656, 0.1036]], "relaxed_in": "r²SCAN+U (U = 2.3 eV on Co)", "starting_structure": "a calculated one from the Materials Project"}, "ground_state": {"method": "r²SCAN+U", "program": "dft", "energy_above_hull_meV_per_atom": 0, "magnetic_order": "antiferromagnetic"}, "notes_on_the_results": {"notes": ["Electrons: 27.5 mₑ along b, 45.9 along a and 73 along c, with a harmonic mean of 41.7. Their density-of-states mass, with all bands and valleys, is 17.0 mₑ. At the edge's own wavevector, the next band of its spin lies 0.04 eV higher. Among the states within 0.1 eV of the edge, that vertical distance falls to zero.", "Holes: 110 mₑ along a, 110 along c and 240 along b, with a harmonic mean of 130. Their density-of-states mass, with all bands and valleys, is 22.2 mₑ. At the edge's own wavevector, the next band of its spin lies 0.05 eV lower. Among the states within 0.1 eV of the edge, that vertical distance falls to zero.", "The magnetic cell is twice as large as the crystal's primitive cell. That folds the bands, so the next band can be the same one, brought from another wavevector.", "The interpolation failed our checks on a uniform k-mesh of 90 points, so these masses are from one of 224, with any finer points near the band edges.", "A check of the slopes at some points suggests that the interpolation makes the holes about 12% too heavy."], "on_the_method": {"known_error": "We have no test on magnets or on bands as narrow as its electrons' and holes', whose masses depend strongly on the functional and the U, and whose real carriers often hop as small polarons."}}, "run_times": {"this_property": ["r²SCAN+U single point with band energies, 17 runs (64 atoms, 60 k-points, spin-polarised): from 70 s (bands at 1 k-point) to 10 min (bands at 160 k-points) on 16 vCPUs, summing to 86 min.", "BoltzTraP2, band interpolation and Boltzmann transport, 2 runs (64 atoms, 42 bands): 8 s (108 irreducible k-points) and 12 s (420 irreducible k-points) on 4 vCPUs (AMD EPYC).", "Together these used 23 vCPU-hours."]}}